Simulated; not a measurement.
{"what": "the O 1s, Zn 2p and Hf 4f XPS lines at a defect", "defect": "a vacancy of O", "passivant": "2 H", "place": "0.2 Å into the amorphous HfO₂ from interface 1, amorphous InGaZn₄O₇ under amorphous HfO₂", "stack": "amorphous HfO₂ on amorphous InGaZn₄O₇", "series": ["XPS lines: 2 H at the O vacancy of amorphous HfO₂ in a stack of amorphous HfO₂ on amorphous InGaZn₄O₇, by its depth at interface 1, amorphous InGaZn₄O₇ under amorphous HfO₂"], "model": "The clean cell has 263 atoms and is 11.0 × 11.0 Å in the plane. It repeats 14 Å of amorphous InGaZn₄O₇ and 12 Å of amorphous HfO₂, with no vacuum. The periodic stack has 14 Å of amorphous InGaZn₄O₇ and 12 Å of amorphous HfO₂, with two abrupt interfaces and no hydrogen. Both glasses were melted and quenched together, with walls to keep their cations from mixing, on the learned potential NEP89, and then annealed on the learned potential PET-MAD, while a restraint kept the layers from polarising along the normal. This one was chosen from 10 that r²SCAN relaxed, by their energies, gaps, built-in fields and odd coordinations. r²SCAN aged it by keeping whichever of 560 local disturbances lowered it, and relaxed its atoms and its period at a fixed area. It is one model of many possible local structures.", "method": "XPS binding energies by ΔSCF in VASP 6.6.1, with plane waves to 420 eV and PAW potentials, in the screened hybrid HSE06, the meta-GGA r²SCAN and the GGA PBEsol, each self-consistent. A binding energy is the total energy with one core electron taken from one atom, less the ground state's, with the atoms held. The valence electrons relax about the hole. The hole is spherical and has no spin, and the other core electrons are frozen, so there are no multiplets, spin–orbit splittings, satellites or widths. The structures were relaxed beforehand in our DFT code's HSE06. The runs have the one k-point (¼, ¼, ¼). The electron leaves the cell, and the hole's periodic images are removed by this study's own solution of Komsa and Pasquarello's model, with the layers' calculated optical permittivities. That leaves a lone hole at its nearest interface, with the thick layer on each side going on for ever, and with any layer of under 8.5 Å between them as it is. No layer has free carriers. The defect has the lowest form that a search found near its site, from starts that were built by rule or proposed by learned potentials. It's named as it was built, and its bonds show what it became. Only a few of the added and near atoms have a hole. Most near ones were picked for a bond to an added atom or for the largest change of their potential in our DFT code, so they aren't typical. Each charge has the spin that a search for lower electronic states found in our DFT code, and keeps it with the hole. Of the charges that stayed at the defect, those given are up to three that HSE06 has lowest as the Fermi level crosses the upper half of the gap of amorphous InGaZn₄O₇, with the one at its top, and the neutral one of a bare O vacancy. None under −4 was tried, and those over +4 only for some impurities and added protons. The defect's own images are removed by that model too, with static permittivities, and its cell is lined up with the clean stack at the far atoms. The PAW files are Ga_d, H, Hf_sv_GW, In_d, O and Zn. VASP's warning from BRMIX comes once, as a charged cell's run starts from neutral atoms' densities, and is harmless there. Where mixing didn't settle, a run went on by direct minimisation, and any error from FEXCP is that first try's.", "known_errors": "Against measurements, this study's HSE06 values (r²SCAN's at metals) were off on average by 0.32 eV (28.4%) in 55 shifts of atoms at interfaces or defects (with the right sign in 50 of the 51 of 0.3 eV or more), 0.33 eV (12.1%) in 16 shifts between layers (with the right sign in 16 of the 16 of 0.3 eV or more) and 0.42 eV (42% of a typical shift of 1 eV) in 38 lines counted from another element's or from a metal's Fermi level. Our marks are 25% with nine right signs in ten for each of the first two groups, and 0.5 eV for the third. By those, the first misses. Without GeO₂'s values, whose miss led us to change Ge's PAW file, the first group was 0.29 eV (26.6%) off, and the first misses. 49 more measured values have no calculated one. A measured peak's assignment to a bonding is itself often inferred, and some were measured on another shell, as Ga's and Ge's 3d. Of the shifts in the first two groups, O's 12 were 0.50 eV (32.1%) off. As a test of the frozen core, HSE06's shifts between gas molecules were set against all-electron ΔSCF in PySCF: O 1s was, on average over 15 shifts, 0.02 eV (1%) off; Zn 2p was, on average over 2 shifts, 0.07 eV (5%) too small; Hf 4f was, on average over 3 shifts, 0.29 eV (21%) too large. In r²SCAN, a cell of twice the area moved six shifts in three clean stacks by up to 0.04 eV (4% of a shift of 1 eV), and a 4 × 4 mesh of k-points by up to 0.01. A shift between two layers includes this model's interface dipole. Its error can only be judged from the band offsets, which have the functional's own error too. Over this study's defects the size checks average 0.02, 0.03 and 0.07 eV at charges 0, ±1 and ±2 (about 9, 3 and 6% of the initial-state changes), though far-reaching forms have none. At ±3 and ±4, where few have one, the correction for the defect's images averages 0.4 eV (25%). No higher charge has one, so those are the least sure. ", "notes": ["With the defect in charge +4, the defect has rebonded, and left the site at which it was built; the passivant has left the vacancy's neighbours, and bonds only to O78 and O131; the vacancy has moved or spread from the site that is named; O131 lies 3.4 Å from its own site in the clean stack; O131 has moved onto the site of O236; 43 bonds beyond the defect's own atoms have formed or broken, so the changes include a rearrangement of the stack."], "conventions": "A shift is positive where the binding energy is higher, and counts from a layer's mean line in the clean stack: O 1s and Zn 2p from that of the amorphous InGaZn₄O₇ and O 1s and Hf 4f from that of the amorphous HfO₂. A mean line is that of the layer's regular inner atoms, with their mean initial state and the mean screening of up to three of them. A shift's initial-state part is that of the core's Kohn–Sham level in the ground state, and its final-state part is the rest, which comes from how the hole is screened. Where both layers have an element, each atom's shift counts from the layer in which it lies. No shift between the two layers is given, since this model's interface dipole is probably far from a real stack's. Each binding energy is calculated as a difference from the same line in a gas, and put on an absolute scale by the measured O 1s at 539.9 eV in H₂O (as given in Huang, J. Chem. Theory Comput., 20, 7990, 2024) and Zn 2p₃/₂ at 1029.1 eV in Zn (as given in J. Chem. Phys., 68, 696, 1978). A shift uses no measured value. The valence edge of amorphous InGaZn₄O₇ is its bulk's, at the layer's middle in the clean stack, in each functional's own bands, and a crystal's includes spin–orbit coupling. Its distance from this cell's last filled level is our DFT code's, with r²SCAN's for PBEsol. A measurement from the Fermi level is higher by that level's height over the edge. An IAO charge is an atom's charge in our DFT code's intrinsic atomic orbitals, in HSE06, without the hole. Atoms keep their numbers in the clean stack. A depth counts from the plane that divides two layers, which an interface's own atoms can lie on either side of. Interface 1 is amorphous InGaZn₄O₇ under amorphous HfO₂. Interface 2 is amorphous InGaZn₄O₇ over amorphous HfO₂. Added atoms follow the last. A change is an atom's binding energy with the defect, less its own in the clean stack. Places in Å count from the defect's centre, with z across the layers. In the model of the images the defect is three Gaussian charges of either sign, at that centre and 4 Å above and below it, which add up to its own and are fitted to the far atoms' levels.", "mean_lines_of_the_clean_stack": [{"line": "Zn 2p", "layer": "amorphous InGaZn₄O₇", "inner_atoms": 20, "of_which_a_hole_counts_in_the_mean": 3, "shift_eV": "the zero", "Zn 2p₃/₂ binding energy from the valence edge of amorphous InGaZn₄O₇, eV": {"HSE06": 1019.28, "r²SCAN": 1019.96, "PBEsol": 1020.03}, "standard_deviation_of_their_initial_state_shifts_in_PBEsol_eV": 0.21, "slope_of_the_layer's_initial_state_shifts_along_z_in_PBEsol_eV_per_nm": -0.12, "part of the line that is screening by the other layers, in the continuum model, eV": -0.01}, {"line": "O 1s", "layer": "amorphous InGaZn₄O₇", "inner_atoms": 44, "of_which_a_hole_counts_in_the_mean": 3, "shift_eV": "the zero", "O 1s binding energy from the valence edge of amorphous InGaZn₄O₇, eV": {"HSE06": 527.89, "r²SCAN": 528.72, "PBEsol": 529.04}, "standard_deviation_of_their_initial_state_shifts_in_PBEsol_eV": 0.29, "slope_of_the_layer's_initial_state_shifts_along_z_in_PBEsol_eV_per_nm": -0.12, "part of the line that is screening by the other layers, in the continuum model, eV": -0.01}, {"line": "Hf 4f", "layer": "amorphous HfO₂", "inner_atoms": 21, "of_which_a_hole_counts_in_the_mean": 3, "shift_eV": "the zero", "Hf 4f binding energy on a scale that puts the mean O 1s line of the amorphous HfO₂ at 531 eV, less that of gaseous HfF₄ from the vacuum, eV": {"HSE06": -7.97, "r²SCAN": -7.9, "PBEsol": -8.04}, "standard_deviation_of_their_initial_state_shifts_in_PBEsol_eV": 0.26, "slope_of_the_layer's_initial_state_shifts_along_z_in_PBEsol_eV_per_nm": 0.15, "part of the line that is screening by the other layers, in the continuum model, eV": 0.01}, {"line": "O 1s", "layer": "amorphous HfO₂", "inner_atoms": 39, "of_which_a_hole_counts_in_the_mean": 3, "shift_eV": "the zero", "standard_deviation_of_their_initial_state_shifts_in_PBEsol_eV": 0.27, "slope_of_the_layer's_initial_state_shifts_along_z_in_PBEsol_eV_per_nm": 0.15, "part of the line that is screening by the other layers, in the continuum model, eV": 0.01}], "the_same_atoms_in_the_clean_stack": [{"atom": "O78", "place": "0.5 Å into the amorphous InGaZn₄O₇ from interface 1", "bonds_angstrom": {"Zn26": 1.941, "Zn34": 1.969, "Hf145": 2.047}, "bond_angles_degrees": [106, 115, 131], "iao_charge": -1.16, "O 1s shift, eV": {"HSE06": -0.38, "r²SCAN": -0.33, "PBEsol": -0.29}, "parts_of_PBEsol's_shift_eV": {"initial_state": -0.47, "final_state": 0.18}}, {"atom": "O131", "place": "0.8 Å into the amorphous HfO₂ from interface 1", "bonds_angstrom": {"Ga6": 1.835, "Hf168": 2.188, "Hf162": 2.278}, "bond_angles_degrees": [95, 108, 115], "iao_charge": -0.83, "O 1s shift, eV": {"HSE06": 0.2, "r²SCAN": 0.2, "PBEsol": 0.15}, "parts_of_PBEsol's_shift_eV": {"initial_state": 0.24, "final_state": -0.09}}, {"atom": "Zn24", "place": "1.3 Å into the amorphous InGaZn₄O₇ from interface 1", "bonds_angstrom": {"O84": 1.985, "O129": 1.996, "O236": 2.058, "O68": 2.188}, "iao_charge": 1.5, "Zn 2p shift, eV": {"HSE06": -0.05, "r²SCAN": -0.01, "PBEsol": -0.02}, "parts_of_PBEsol's_shift_eV": {"initial_state": -0.11, "final_state": 0.09}}, {"atom": "Hf145", "place": "1.0 Å into the amorphous HfO₂ from interface 1", "bonds_angstrom": {"O71": 2.013, "O78": 2.047, "O238": 2.048, "O236": 2.053, "O225": 2.125, "O201": 2.401}, "iao_charge": 1.54, "Hf 4f shift, eV": {"HSE06": 0.04, "r²SCAN": 0.01, "PBEsol": 0.01}, "parts_of_PBEsol's_shift_eV": {"initial_state": -0.01, "final_state": 0.02}}], "with_the_defect": [{"charge": "+4", "net_spin_moment_mu_B": 0, "Fermi levels at which our DFT code's HSE06 has it lowest of the charges that stayed at the defect, in eV over the valence edge of amorphous InGaZn₄O₇ where that layer comes nearest, in a gap of 2.47 eV": [0.0, 2.47], "place": "0.5 Å into the amorphous InGaZn₄O₇ from interface 1", "new_bonds_angstrom": {"Ga6–O254": 1.82, "Zn29–O91": 2.0, "Zn34–O83": 1.94, "Zn36–O116": 2.23, "Zn37–O190": 2.16, "Zn46–O245": 2.01, "Zn59–O122": 2.04, "O77–Hf182": 2.3, "O78–H264": 0.98, "O82–Hf152": 2.35, "O115–Hf177": 2.69, "O131–Hf145": 2.31, "O131–Hf175": 2.24, "O131–H265": 0.97, "O135–Hf154": 2.16, "Hf145–O192": 2.24, "Hf145–O256": 2.19, "Hf149–O185": 2.77, "Hf150–O243": 2.3, "Hf161–O199": 2.22, "Hf162–O218": 2.24, "Hf176–O241": 2.18, "Hf179–O198": 2.23, "Hf181–O237": 2.16}, "broken_bonds_angstrom": {"Ga6–O131": 3.76, "Ga9–O241": 3.57, "Zn29–O243": 2.83, "Zn32–O190": 2.5, "Zn34–O91": 3.33, "Zn36–O243": 2.97, "Zn37–O127": 2.94, "Zn37–O220": 2.68, "Zn46–O91": 2.78, "Zn59–O83": 2.98, "O72–Hf178": 3.48, "O131–Hf162": 5.95, "O131–Hf168": 4.02, "O135–Hf146": 4.54, "O135–Hf166": 3.34, "Hf144–O186": 2.89, "Hf145–O201": 3.35, "Hf150–O245": 3.57, "Hf153–O200": 3.06, "Hf154–O254": 4.14, "Hf157–O218": 3.69, "Hf161–O256": 2.98, "Hf163–O228": 2.91, "Hf172–O251": 3.43, "Hf179–O237": 2.97, "Hf182–O192": 3.85}, "atoms_with_a_hole": [{"atom": "O78", "which": "bonded to the added H", "place": "0.8 Å into the amorphous InGaZn₄O₇ from interface 1", "bonds_angstrom": {"H264": 0.978, "Zn34": 1.959, "Zn26": 2.052, "Hf145": 2.315}, "iao_charge": -0.98, "O 1s shift, eV": {"HSE06": 2.34, "r²SCAN": 2.32, "PBEsol": 2.12}, "parts_of_PBEsol's_shift_eV": {"initial_state": 1.35, "final_state": 0.77}, "change_eV": {"HSE06": 2.72, "r²SCAN": 2.65, "PBEsol": 2.42}, "parts_of_PBEsol's_change_eV": {"initial_state": 1.82, "final_state": 0.6}}, {"atom": "O131", "which": "bonded to the added H", "place": "0.3 Å into the amorphous HfO₂ from interface 1", "bonds_angstrom": {"H265": 0.974, "Hf175": 2.244, "Hf145": 2.314}, "bond_angles_degrees": [96, 107, 138], "iao_charge": -0.84, "O 1s shift, eV": {"HSE06": 2.56, "r²SCAN": 2.52, "PBEsol": 2.28}, "parts_of_PBEsol's_shift_eV": {"initial_state": 1.79, "final_state": 0.49}, "change_eV": {"HSE06": 2.37, "r²SCAN": 2.32, "PBEsol": 2.12}, "parts_of_PBEsol's_change_eV": {"initial_state": 1.55, "final_state": 0.57}}, {"atom": "Zn24", "which": "2.2 Å from the defect's centre", "place": "1.5 Å into the amorphous InGaZn₄O₇ from interface 1", "bonds_angstrom": {"O68": 1.953, "O84": 1.992, "O129": 2.0}, "bond_angles_degrees": [102, 111, 133], "iao_charge": 1.5, "Zn 2p shift, eV": {"HSE06": 0.9, "r²SCAN": 0.89, "PBEsol": 0.81}, "parts_of_PBEsol's_shift_eV": {"initial_state": 0.74, "final_state": 0.07}, "change_eV": {"HSE06": 0.95, "r²SCAN": 0.9, "PBEsol": 0.82}, "parts_of_PBEsol's_change_eV": {"initial_state": 0.84, "final_state": -0.02}}, {"atom": "Hf145", "which": "2.4 Å from the defect's centre", "place": "1.4 Å into the amorphous HfO₂ from interface 1", "bonds_angstrom": {"O71": 1.998, "O238": 2.059, "O225": 2.136, "O256": 2.186, "O192": 2.236, "O131": 2.314, "O78": 2.315}, "iao_charge": 1.57, "Hf 4f shift, eV": {"HSE06": 0.8, "r²SCAN": 0.74, "PBEsol": 0.69}, "parts_of_PBEsol's_shift_eV": {"initial_state": 0.74, "final_state": -0.05}, "change_eV": {"HSE06": 0.76, "r²SCAN": 0.73, "PBEsol": 0.68}, "parts_of_PBEsol's_change_eV": {"initial_state": 0.75, "final_state": -0.07}}], "near_atoms_angstrom": {"H265": [-0.08, -0.62, 0.15], "O131": [0.57, -0.21, 0.74], "H264": [-0.58, 1.1, -0.85], "O84": [0.28, -0.01, -2.07], "O78": [-0.97, 1.83, -0.32], "Zn24": [1.76, 0.79, -1.0], "O201": [-2.02, -0.95, -0.52], "Hf145": [-0.94, 1.11, 1.89], "Zn35": [0.62, -2.0, -2.13], "O220": [2.0, -2.06], "Hf175": [2.09, -1.8, 1.21], "Zn31": [-1.82, -0.56, -2.39], "O238": [-1.63, -0.73, 2.51], "O192": [0.87, 2.42, 1.86], "Zn26": [0.34, 3.34, 0.14], "Ga6": [-2.02, -2.77, -0.19], "Ga7": [0.08, 1.16, -3.49], "Zn34": [-2.04, 2.67, -1.72], "O195": [2.03, -1.0, 3.06], "O101": [-1.78, 1.24, -3.16], "O230": [1.27, 2.46, -2.96]}, "PBEsol's initial-state changes of the near atoms' lines, with no hole, eV": {"O131 1s": 1.55, "O84 1s": 0.7, "O78 1s": 1.82, "Zn24 2p": 0.84, "O201 1s": 0.36, "Hf145 4f": 0.75, "Zn35 2p": 0.57, "O220 1s": 0.3, "Hf175 4f": 0.69, "Zn31 2p": 0.64, "O238 1s": 0.23, "O192 1s": 0.61, "Zn26 2p": 0.67, "Ga6 2p": 0.26, "Ga7 2p": 0.48, "Zn34 2p": 0.82, "O195 1s": 0.37, "O101 1s": 0.48, "O230 1s": 0.37}}], "agreement_of_the_functionals_on_the_changes": {"margin": 0.1, "all methods": {"on_each_atom's_sign": {"agree": 4, "disagree": 0}, "on_each_pair's_order": {"agree": 6, "disagree": 0}}, "r²SCAN against HSE06": {"on_each_atom's_sign": {"agree": 4, "disagree": 0}, "on_each_pair's_order": {"agree": 6, "disagree": 0}, "mean_difference": -0.05, "mean_absolute_difference_as_percent_of_the_mean_size": 2.9, "mean_absolute_difference_in_changes_between_atoms_as_percent_of_their_mean_size": 1.6}, "PBEsol against HSE06": {"on_each_atom's_sign": {"agree": 4, "disagree": 0}, "on_each_pair's_order": {"agree": 6, "disagree": 0}, "mean_difference": -0.19, "mean_absolute_difference_as_percent_of_the_mean_size": 11.2, "mean_absolute_difference_in_changes_between_atoms_as_percent_of_their_mean_size": 10.7}}, "median minutes for one hole on 32 CPUs, with each functional starting from the last one's orbitals": {"PBEsol": 8.0, "r²SCAN": 7.8, "HSE06": 80.0}, "run_times": ["single points of the ground state in VASP, in PBEsol, then r²SCAN, then HSE06, 2 runs (263 to 264 atoms): 6,777 to 7,612 s each on 32 vCPUs (AMD EPYC).", "single points with a core hole in VASP, in PBEsol, then r²SCAN, then HSE06, 20 runs (263 to 264 atoms): 3,992 to 7,857 s each on 32 vCPUs (AMD EPYC, Intel Xeon)."]}